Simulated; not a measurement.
{"formula": "Ga3AlP4", "space_group": "P-43m", "property": "large polarons", "method": {"name": "r²SCAN, by Fröhlich's model and Feynman's solution of it, from the band masses, the Born charges and the vibrations at Γ", "program": "dft", "known_error": "In our tests on six simple semiconductors and halides, the electrons' coupling lay within 20% of the value that follows from measurements in five (listed by Devreese, arXiv:cond-mat/0004497) and was half of it in CuCl (whose measured phonon we took from memory), and holes, edges of d or f bands and compounds of Pb, Bi or Po weren't tested."}, "notes": ["Masses are in electron masses, at the polar phonons' energy from each band edge, and α is the Fröhlich coupling. The model leaves out short-range forces, which can trap a carrier whatever its α.", "Here k is in the reciprocal vectors of the cell that is given.", "The remaining notes are on the crystal's structure and ground state.", "The gap in r²SCAN is typically 20 to 30% too narrow, by our tests."], "structure": {"cell": {"a": 5.46}, "sites": [["Ga", "3c", 0, 0.5, 0.5], ["Al", "1a", 0, 0, 0], ["P", "4e", 0.25, 0.25, 0.25]], "relaxed_in": "r²SCAN", "starting_structure": "an ordered model of a disordered alloy, made by putting other elements into a structure from the Materials Project or the Crystallography Open Database and relaxing it with the learned potential PET-OMat"}, "values": {"electron_frohlich_coupling": 0.213, "electron_polaron_binding_meV": 11, "electron_polaron_mass_m_e": 0.41, "hole_frohlich_coupling": 0.258, "hole_polaron_binding_meV": 13, "hole_polaron_mass_m_e": 0.49, "mean_longitudinal_polar_phonon_meV": 51}, "ground_state": {"method": "r²SCAN", "program": "dft", "energy_above_hull_meV_per_atom": 3, "magnetic_order": "none"}, "notes_on_the_results": {"notes": ["ε∞ is 8.84 and ε₀ is 10.9, and 1/ε∞ − 1/ε₀, as a mean over directions, is 0.0216. The longitudinal polar modes that screen most lie between 46 and 57 meV.", "Electrons, at a point near k = (0.12, 0, 0): the conductivity mass is 0.40, and α uses ⟨√m⟩² = 0.37. Summed over the polar modes, α is 0.21, and with a mean phonon of 51 meV the length √(ħ/2mω) is 14.3 Å. The polaron is bound by 11.0 meV, and its mass is 0.41. By direction and band, the masses run from about 0.25 to 0.87 or more, so one mass stands for them only roughly.", "Holes, at Γ: the conductivity mass is 0.47, and α uses ⟨√m⟩² = 0.53, over 3 bands. Summed over the polar modes, α is 0.26, and with a mean phonon of 51 meV the length √(ħ/2mω) is 11.8 Å. The polaron is bound by 13.3 meV, and its mass is 0.49. By direction and band, the masses run from about 0.11 to 3.2 or more, so one mass stands for them only roughly.", "Each band within 0.12 eV of an edge is calculated out to 0.4 Å⁻¹ from it, and interpolated smoothly between the calculated directions. The conductivity mass is from the carriers' mean squared speed in those bands, by Boltzmann's weights. Their kT is set to two fifths of the phonons' energy, so that a parabolic band's current would be carried at that energy.", "For the coupling and the range of masses, a band is taken as a parabola in each direction, which understates α and the polaron's mass where it flattens further out. Where it doesn't reach the phonons' energy, the parabola is fitted where it comes nearest to that, and is rough. In the coupling, a split-off band counts by its Boltzmann factor at 300 K, or is left out if it's over 0.04 eV away and flat in some direction. A polaron's mass is the conductivity mass times the factor that Feynman's whole solution gives for the ellipsoid that best fits its band."]}, "run_times": {"this_property": ["r²SCAN DFPT Γ-point phonons, permittivity and Born charges with their ground state (8 atoms, 5×5×5 k-mesh, 5×5×5 k-mesh for the density and further k-points of its own for the field's response): 19 s on 16 vCPUs (AMD EPYC).", "r²SCAN single point with band energies, 5 runs (8 atoms, 54 k-points): from 5 s (bands at 2 k-points) to 24 s (bands at 169 k-points) on 4 vCPUs, summing to 54 s.", "Together these used 8.7 vCPU-minutes."]}}